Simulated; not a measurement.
{"formula": "VSbF10", "space_group": "P-1", "property": "spin–orbit splittings at the band edges", "method": {"name": "r²SCAN with spin–orbit coupling", "program": "dft", "known_error": "In our tests on 11 semiconductors with no atom heavier than tellurium, r²SCAN's split-off energies were typically 5% under the measured ones (in Carrier and Wei, arXiv:cond-mat/0403409), while its gaps are usually too narrow, and its spin splittings have had only one test against measurement (Sakano et al., arXiv:1205.3005)."}, "notes": ["The bands, and so the gap, were made self-consistent with spin–orbit coupling, with no atom moved.", "The crystal has an inversion, which with time reversal keeps every level twofold, so no band's spins are split.", "Coordinates of k are in the reciprocal axes of the conventional cell.", "The remaining notes are on the crystal's structure and ground state.", "The gap of a halide in r²SCAN+rVV10 is typically 25 to 35% too narrow, by our tests."], "caution": "The crystal's structure or ground state is in some doubt; see the notes after the results.", "structure": {"cell": {"a": 5.493, "b": 7.071, "c": 9.345, "alpha": 84.1, "beta": 73.52, "gamma": 80.49}, "sites": [["V", "2i", 0.1543, 0.3897, 0.2385], ["Sb", "2i", 0.4564, 0.2426, 0.6972], ["F", "2i", -0.0107, 0.2687, 0.162], ["F", "2i", 0.0909, 0.2804, 0.4141], ["F", "2i", 0.1622, 0.5928, 0.1208], ["F", "2i", 0.2202, 0.0709, 0.7391], ["F", "2i", 0.1941, 0.4514, 0.6556], ["F", "2i", 0.276, 0.9357, 0.2644], ["F", "2i", 0.3155, 0.5578, 0.3474], ["F", "2i", 0.3511, 0.3269, 0.892], ["F", "2i", 0.455, 0.2809, 0.1666], ["F", "2i", 0.4407, 0.7886, 0.5079]], "relaxed_in": "r²SCAN+rVV10", "starting_structure": "a guess, made by putting other elements into another crystal's structure, and relaxing or resizing it with learned potentials"}, "values": {"r²SCAN_gap_without_the_coupling_eV": 3.01, "r²SCAN_gap_with_the_coupling_eV": 3.01, "valence_top_at": "zone-boundary point k = (0, 0, 0.5)", "conduction_bottom_at": "Γ", "valence_spin_splitting_meV": 0, "valence_spin_splitting_coefficient_α_eV_Å": 0, "conduction_spin_splitting_meV": 0, "conduction_spin_splitting_coefficient_α_eV_Å": 0}, "ground_state": {"method": "r²SCAN+rVV10", "program": "dft", "energy_above_hull_meV_per_atom": 0, "magnetic_order": "none"}, "notes_on_the_results": {"notes": ["Without the coupling, neither edge is a threefold level that lies clear of the other bands, so no split-off energy is given.", "The remaining notes are on the crystal's structure and ground state.", "The crystal's relaxation moved far from the starting structure."]}, "run_times": {"this_property": ["r²SCAN single point (24 atoms, 32 k-points): 22 s on 4 vCPUs (AMD EPYC).", "r²SCAN single point (24 atoms, 120 k-points): 23 s on 16 vCPUs (AMD EPYC).", "r²SCAN single point with band energies, 2 runs (24 atoms, 32 k-points): 12 s (bands at 60 k-points) and 32 s (bands at 131 k-points) on 16 vCPUs (AMD EPYC).", "r²SCAN+SOC single point with band energies (24 atoms, 32 k-points, with a search for the band edges over many further k-points): 36 s on 16 vCPUs (AMD EPYC).", "Together these used 29 vCPU-minutes."]}}